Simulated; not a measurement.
{"property": "hyperfine couplings of a paramagnetic defect, as ESR and ENDOR would see them", "host": "4H-SiC", "formula": "SiC", "defect": "O on a site of C next to a vacancy of C", "symbol": "O_C–v_C", "charge": -1, "spin_S": "1/2", "lies_on": "the hexagonal site of C and the quasi-cubic site of C", "method": "Every coupling is calculated by DFT, and not measured, in the plane-wave PAW program VASP 6.6.1 (a patched build), with the tensors as in Szász, Hornos, Marsman and Gali (Phys. Rev. B 88, 075202). Each is under its method's name: the screened hybrid HSE06; DD-PBE0, an unscreened hybrid with a share of 1/ε∞ = 0.151 of exact exchange (with ε∞ from r²SCAN in our DFT code); the meta-GGA r²SCAN; or the GGA PBEsol. With less exact exchange a trapped carrier tends to spread further. The cell has 160 sites, on r²SCAN's lattice from our DFT code, with the Γ point alone, a cutoff of 400 eV and the PAW files C, O and Si_GW. The starting structure and the spin came from an earlier search over sites, shapes and spins, in r²SCAN and HSE06 in our DFT code. HSE06 relaxed it at that spin, aiming at forces under 0.05 eV/Å. Each method was then made self-consistent at that one structure and spin, from HSE06's orbitals. To show the one k-point's error, which is probably smaller in the hybrids, PBEsol was also run on a 2×2×2 Monkhorst–Pack mesh. The contact term includes VASP's perturbative term for the core's polarisation at C and O, which VASP finds with a GGA's potential in every method. It leaves out the frozen core's polarisation at Si. The calculation is scalar-relativistic, with no spin–orbit coupling, and so has no g shift and no orbital term. It has no vibrations either. Nuclear spins, moments and abundances are from EasySpin's table, after Stone (IAEA INDC(NDS)-0658 and 0650).", "lab_check": "For nuclei other than transition-metal guests' own, the method passed its check against 73 measured couplings of 45 centres: HSE06's median error in a coupling's size was 7%, with 65 within 30%. DD-PBE0's was 7%, r²SCAN's 10% and PBEsol's 19%. HSE06's median error in 16 measured quadrupole couplings' sizes was 8%, and 58 of 71 centres had the point group of their source's model. Signs weren't checked, and many of the measured values were read from abstracts or from others' tables. Another 8 measured centres have no finished calculation.", "known_error": "In tests in HSE06 on a few centres, the largest coupling of the atom with the most spin changed by up to 7% in a cell twice as large (5 centres, in SiC, AlN, Si₃N₄ and HfO₂), by up to 3% with a higher cutoff and finer grids (9 centres), and by under 1% when relaxed further (10). In the first two of those tests, weaker couplings changed by up to 11% and 6%. All of those were at the Γ point. For five more centres in smaller cells of InGaZnO₄, In₂O₃ and ZnO, three of them at a mean-value point, the higher cutoff and finer grids changed none by over 4%. In narrower gaps the spin reaches further, and the errors are larger: for Se⁺ in Si, in PBEsol, 512 sites on a mesh changed the nearest Si's coupling by about 20%, and a weaker one by over a factor of two. Each PAW file was tested on a few small radicals or free ions, against all-electron X2C in PySCF in the same functional, with the coupling's operator by our own code. Each isotope below has VASP's error in a for the worst test with s-like spin, and for the worst with pure p or d spin, whose a comes from polarisation alone, where there was such a test. Those errors are percentages of the all-electron HSE06 value, and a positive one lies on the side away from zero. With p or d spin, much of r²SCAN's and PBEsol's difference from HSE06 in a is this error in the core's treatment, so b and the atoms' spins compare the functionals more fairly. The field gradients weren't tested in that way. Quadrupole couplings of B, Zn, Ga, Ge and In may be somewhat off. Searching 61 defects again, with three times the random moves, found a lower state at 7 of their 183 stable charges (4%).", "definitions": "Couplings are for H = S·A·I, with the state's whole spin S, and include the sign of the isotope's magnetic moment. The isotropic part a is the contact term. The axial part b is half of the dipolar principal value of largest size, so an axial tensor has a + 2b along its axis and a − b across it. At g = 2, 28.0 MHz splits a line by 1 mT. Vzz is the electric field gradient's principal value of largest size, and η is |Vxx − Vyy|/|Vzz|. In the methods other than HSE06, b and Vzz are from the principal values whose axes lie nearest to HSE06's. An atom's spin is the net spin, in electrons, of all the space that is nearer to it than to any other atom, so a vacancy's is shared among its neighbours. The parts by angular momentum are those within its PAW sphere, which misses much of a diffuse orbital and can take in some of a neighbour's. Places are in Å from the defect's middle. They and the axes are in the Cartesian frame of the primitive cell below. A small v is a vacancy.", "structure_in_HSE06": {"in_words": "One O lies 0.40 Å from a 4-fold site of C, with 3 Si at 1.81 to 1.85 Å. A 4-fold site of C is empty, 3.43 Å from the O. Of the host's other atoms, these have drawn together: Si–Si from 3.08 to 2.30 Å, Si–Si from 3.08 to 2.42 Å and Si–Si from 3.08 to 2.41 Å.", "atoms_as_element_x_y_z_spin": ["O 0.00 -1.07 -1.34 0.03", "Si 0.00 1.25 0.28 0.16", "Si 0.00 -0.76 -3.12 0.01", "Si 1.52 0.22 1.84 0.11", "Si -1.52 0.22 1.85 0.11", "Si 1.57 -1.65 -0.55 0.02", "Si -1.57 -1.65 -0.55 0.02", "Si 0.00 2.91 1.87 0.01"]}, "spin_on_all_atoms_by_element": {"HSE06": {"C": 0.32, "O": 0.03, "Si": 0.65}, "DD-PBE0": {"C": 0.32, "O": 0.03, "Si": 0.65}, "r²SCAN": {"C": 0.32, "O": 0.03, "Si": 0.65}, "PBEsol": {"C": 0.33, "O": 0.03, "Si": 0.64}, "PBEsol on the mesh": {"C": 0.34, "O": 0.03, "Si": 0.63}}, "isotopes": {"¹⁷O": {"I": "5/2", "γ/2π_MHz/T": -5.774, "Q_barn": -0.0256, "natural_abundance_percent": 0.038, "tests_on_radicals": {"with s-like spin": {"all_electron_a_in_HSE06_MHz": -275, "VASP's_error_percent": {"HSE06": 3, "r²SCAN": 15, "PBEsol": 6}}, "with pure p spin": {"all_electron_a_in_HSE06_MHz": -58.8, "VASP's_error_percent": {"HSE06": 5, "r²SCAN": 69, "PBEsol": 19}}, "VASP's_error_in_b_in_HSE06_percent": 2}}, "²⁹Si": {"I": "1/2", "γ/2π_MHz/T": -8.465, "natural_abundance_percent": 4.6832, "tests_on_radicals": {"with s-like spin": {"all_electron_a_in_HSE06_MHz": -416, "VASP's_error_percent": {"HSE06": 1, "r²SCAN": -5, "PBEsol": 2}}, "with pure p spin": {"all_electron_a_in_HSE06_MHz": -145, "VASP's_error_percent": {"HSE06": 3, "r²SCAN": -15, "PBEsol": 8}}, "VASP's_error_in_b_in_HSE06_percent": -1}}, "¹³C": {"I": "1/2", "γ/2π_MHz/T": 10.708, "natural_abundance_percent": 1.07, "tests_on_radicals": {"with s-like spin": {"all_electron_a_in_HSE06_MHz": 288, "VASP's_error_percent": {"HSE06": 1, "r²SCAN": 9, "PBEsol": 5}}, "with pure p spin": {"all_electron_a_in_HSE06_MHz": 83.2, "VASP's_error_percent": {"HSE06": 5, "r²SCAN": 40, "PBEsol": 19}}, "VASP's_error_in_b_in_HSE06_percent": 3}}}, "about_the_shells": "No symmetry was imposed on the runs. The approximate point group has those of the crystal's operations that keep the nearby atoms within 0.07 Å (0.2 Å in a flexible network, if its bonds match), and the main spins and their couplings within 15%, in HSE06 or on a mesh if one was run. Spins and tensors are averaged over it, since the supercell and its k-point often have less symmetry than the defect. Where they split like nuclei by more than that, the group found is too low. A shell is the nuclei of one element that lie about as far from the defect's middle and whose principal values match within about 5% of the largest, by symmetry or by chance. Its values are their mean, and its place, neighbours and axis are those of one of them. Only the defect's own atoms, those with the most spin and the most strongly coupled are given, and none that lies nearly as close to the defect's image in the next cell. The values are for one frozen structure, whose spin can be gathered on fewer atoms than ESR finds. A real centre that hops or tunnels between like distortions shows their average, and one on another of the host's sites may differ.", "approximate_point_group": "Cs", "shells": [{"nucleus": "¹⁷O", "count": 1, "role": "the defect's own", "place_Å": "0.00 -1.07 -1.34", "from_the_nearest_atom_with_the_most_spin_Å": 2.83, "neighbours": "3 Si at 1.81 to 1.85 Å", "spin_on_each_atom": {"HSE06": 0.031, "DD-PBE0": 0.03, "r²SCAN": 0.031, "PBEsol": 0.027, "PBEsol on the mesh": 0.03}, "spin_in_its_sphere_in_HSE06": {"s": 0.007, "p": 0.006}, "isotropic_a_MHz": {"HSE06": -72.9, "DD-PBE0": -73.6, "r²SCAN": -71.6, "PBEsol": -73.1, "PBEsol on the mesh": -77.7}, "core's_part_of_a_in_HSE06_MHz": -0.39, "axial_b_MHz": {"HSE06": -1.49, "DD-PBE0": -1.38, "r²SCAN": -1.52, "PBEsol": -1.12, "PBEsol on the mesh": -1.46}, "principal_values_in_HSE06_MHz": [-75.9, -71.6, -71.3], "axis_of_b_in_HSE06": "0.00 0.37 0.93", "quadrupole_coupling_eQVzz/h_MHz": {"HSE06": 6.76, "DD-PBE0": 6.65, "r²SCAN": 6.67, "PBEsol": 6.33, "PBEsol on the mesh": 6.29}, "η_in_HSE06": 0.06}, {"nucleus": "²⁹Si", "count": 1, "role": "the one with the most spin in HSE06", "place_Å": "0.00 1.25 0.28", "neighbours": "2 C at 2.19 to 2.20 Å and 3 Si at 2.30 to 2.42 Å", "spin_on_each_atom": {"HSE06": 0.165, "DD-PBE0": 0.155, "r²SCAN": 0.165, "PBEsol": 0.132, "PBEsol on the mesh": 0.138}, "spin_in_its_sphere_in_HSE06": {"s": 0.082, "p": 0.009, "d": 0.009}, "isotropic_a_MHz": {"HSE06": -767, "DD-PBE0": -723, "r²SCAN": -736, "PBEsol": -609, "PBEsol on the mesh": -618}, "axial_b_MHz": {"HSE06": -7.55, "DD-PBE0": -6.37, "r²SCAN": -8.85, "PBEsol": -3.68, "PBEsol on the mesh": -4.05}, "principal_values_in_HSE06_MHz": [-782, -763, -756], "axis_of_b_in_HSE06": "0.00 0.91 0.41"}, {"nucleus": "²⁹Si", "count": 2, "place_Å": "-1.52 0.22 1.85", "from_the_nearest_atom_with_the_most_spin_Å": 2.42, "neighbours": "3 C at 1.90 to 1.97 Å and 1 Si at 2.42 Å", "spin_on_each_atom": {"HSE06": 0.114, "DD-PBE0": 0.11, "r²SCAN": 0.114, "PBEsol": 0.097, "PBEsol on the mesh": 0.098}, "spin_in_its_sphere_in_HSE06": {"s": 0.011, "p": 0.025, "d": 0.007}, "isotropic_a_MHz": {"HSE06": -93.4, "DD-PBE0": -87.3, "r²SCAN": -93.7, "PBEsol": -75.5, "PBEsol on the mesh": -77.0}, "axial_b_MHz": {"HSE06": -10.1, "DD-PBE0": -9.57, "r²SCAN": -10.6, "PBEsol": -8.03, "PBEsol on the mesh": -7.89}, "principal_values_in_HSE06_MHz": [-114, -86.0, -80.6], "axis_of_b_in_HSE06": "0.94 0.30 0.14"}, {"nucleus": "¹³C", "count": 2, "place_Å": "-1.54 1.98 -1.10", "from_the_nearest_atom_with_the_most_spin_Å": 2.19, "neighbours": "4 Si at 1.84 to 2.19 Å", "spin_on_each_atom": {"HSE06": 0.065, "DD-PBE0": 0.063, "r²SCAN": 0.066, "PBEsol": 0.056, "PBEsol on the mesh": 0.06}, "spin_in_its_sphere_in_HSE06": {"s": 0.01, "p": 0.028}, "isotropic_a_MHz": {"HSE06": 68.6, "DD-PBE0": 64.8, "r²SCAN": 70.6, "PBEsol": 55.0, "PBEsol on the mesh": 52.3}, "core's_part_of_a_in_HSE06_MHz": -3.99, "axial_b_MHz": {"HSE06": 4.67, "DD-PBE0": 4.53, "r²SCAN": 4.84, "PBEsol": 3.95, "PBEsol on the mesh": 4.5}, "principal_values_in_HSE06_MHz": [77.9, 64.1, 63.6], "axis_of_b_in_HSE06": "0.71 -0.47 0.53"}, {"nucleus": "¹³C", "count": 2, "place_Å": "-1.55 0.18 3.82", "from_the_nearest_atom_with_the_most_spin_Å": 4.01, "neighbours": "4 Si at 1.88 to 1.97 Å", "spin_on_each_atom": {"HSE06": 0.038, "DD-PBE0": 0.036, "r²SCAN": 0.037, "PBEsol": 0.033, "PBEsol on the mesh": 0.036}, "spin_in_its_sphere_in_HSE06": {"s": 0.005, "p": 0.013}, "isotropic_a_MHz": {"HSE06": 38.1, "DD-PBE0": 36.3, "r²SCAN": 40.7, "PBEsol": 31.7, "PBEsol on the mesh": 31.1}, "core's_part_of_a_in_HSE06_MHz": -1.76, "axial_b_MHz": {"HSE06": 2.57, "DD-PBE0": 2.48, "r²SCAN": 2.62, "PBEsol": 2.18, "PBEsol on the mesh": 2.46}, "principal_values_in_HSE06_MHz": [43.2, 35.8, 35.2], "axis_of_b_in_HSE06": "-0.21 -0.09 0.97"}, {"nucleus": "²⁹Si", "count": 1, "place_Å": "0.00 1.06 4.42", "from_the_nearest_atom_with_the_most_spin_Å": 4.15, "neighbours": "4 C at 1.88 to 1.92 Å", "spin_on_each_atom": {"HSE06": 0.008, "DD-PBE0": 0.007, "r²SCAN": 0.006, "PBEsol": 0.007, "PBEsol on the mesh": 0.007}, "spin_in_its_sphere_in_HSE06": {"s": 0.003, "p": -0.001}, "isotropic_a_MHz": {"HSE06": -30.2, "DD-PBE0": -29.1, "r²SCAN": -29.0, "PBEsol": -26.0, "PBEsol on the mesh": -25.2}, "axial_b_MHz": {"HSE06": -0.18, "DD-PBE0": -0.16, "r²SCAN": -0.14, "PBEsol": -0.15, "PBEsol on the mesh": -0.17}, "principal_values_in_HSE06_MHz": [-30.6, -30.2, -29.9], "axis_of_b_in_HSE06": "0.00 0.40 0.92"}, {"nucleus": "²⁹Si", "count": 1, "place_Å": "0.00 2.91 1.87", "from_the_nearest_atom_with_the_most_spin_Å": 2.3, "neighbours": "3 C at 1.89 to 1.94 Å and 1 Si at 2.30 Å", "spin_on_each_atom": {"HSE06": 0.015, "DD-PBE0": 0.016, "r²SCAN": 0.01, "PBEsol": 0.018, "PBEsol on the mesh": 0.018}, "spin_in_its_sphere_in_HSE06": {"s": -0.003, "p": -0.003, "d": 0.006}, "isotropic_a_MHz": {"HSE06": 25.0, "DD-PBE0": 21.2, "r²SCAN": 28.0, "PBEsol": 11.9, "PBEsol on the mesh": 10.7}, "axial_b_MHz": {"HSE06": 1.74, "DD-PBE0": 1.49, "r²SCAN": 1.99, "PBEsol": 0.88, "PBEsol on the mesh": 0.87}, "principal_values_in_HSE06_MHz": [28.4, 24.6, 21.8]}, {"nucleus": "¹³C", "count": 1, "place_Å": "0.00 1.03 -3.62", "from_the_nearest_atom_with_the_most_spin_Å": 3.91, "neighbours": "4 Si at 1.86 to 1.93 Å", "spin_on_each_atom": {"HSE06": 0.003, "DD-PBE0": 0.003, "r²SCAN": 0.003, "PBEsol": 0.004, "PBEsol on the mesh": 0.003}, "spin_in_its_sphere_in_HSE06": {"s": 0.002}, "isotropic_a_MHz": {"PBEsol": 16.4, "PBEsol on the mesh": 12.4}, "core's_part_of_a_in_HSE06_MHz": 0.35, "axial_b_MHz": {"HSE06": -0.14, "DD-PBE0": -0.15, "r²SCAN": -0.15, "PBEsol": -0.15, "PBEsol on the mesh": -0.12}, "principal_values_in_HSE06_MHz": [14.2, 13.9, 13.6]}], "agreement_between_methods": {"about": "Each is against HSE06. The overlap is 1 − Σ|s − s′|/Σ(|s| + |s′|) over all atoms, and is 1 where their spins are the same. The counts and the mean are over the shells above that have a principal value of 5 MHz or more in HSE06, and the mean is of the changes' sizes, in the principal value whose axis lies nearest to that of HSE06's largest.", "DD-PBE0": {"overlap_of_the_atoms'_spins": 0.97, "shells_with_the_same_sign_of_a": "8 of 8", "same_strongest_shell": true, "mean_change_in_the_largest_principal_value_percent": 6}, "r²SCAN": {"overlap_of_the_atoms'_spins": 0.98, "shells_with_the_same_sign_of_a": "8 of 8", "same_strongest_shell": true, "mean_change_in_the_largest_principal_value_percent": 5}, "PBEsol": {"overlap_of_the_atoms'_spins": 0.9, "shells_with_the_same_sign_of_a": "8 of 8", "same_strongest_shell": true, "mean_change_in_the_largest_principal_value_percent": 20}}, "host_crystal": {"space_group": "P6_3mc", "primitive_cell_Å": ["3.0779 0.0000 0.0000", "-1.5390 2.6655 0.0000", "0.0000 0.0000 10.0772"], "supercell_matrix": [[0, 4, 0], [2, -1, -1], [-5, -2, 0]], "nearest_image_Å": 12.3}, "run_times": ["a rough start in PBEsol or PBEsol+U, an HSE06 relaxation, and the couplings in HSE06 and then in the three other methods, and in PBEsol on a mesh, in VASP (159 atoms): 3,756 s on 16 vCPUs (AMD EPYC)."]}